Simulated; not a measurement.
{"formula": "SrAlO(BO3)", "space_group": "Pccn", "property": "Seebeck coefficient against doping and temperature", "of": {"carriers": "holes"}, "method": {"name": "Boltzmann equation at a constant relaxation time, on HSE06's bands with spin–orbit coupling, as our own script fitted them to its levels and r²SCAN's", "program": "The DFT code and BoltzTraP2 26.3.1", "known_error": "In our only tests with gaps over 1 eV in r²SCAN, on three oxides and TiCoSb, whose gaps reach 2.2 eV, it fell short of all 14 measured coefficients, typically by a third. Our checks add no k-points between the lines that a note describes, so a value can occasionally be off by several times what they show, above all where many bands cross near an edge, as in a supercell."}, "notes": ["Each mass is that of one parabolic band with as many holes and the same conductivity or Seebeck coefficient.", "The values without an axis are for grains of all orientations side by side.", "While one sign of carrier conducts, the coefficient depends on how the relaxation time changes with energy, and not on its length. The second set of values has scattering in proportion to the density of states, which in doped crystals missed measurements by more, nearly always falling short, and sometimes had the wrong sign.", "Doping only moves the Fermi level in the static crystal's bands, which is crude at 10²¹ per cm³. Phonon drag and polarons are left out, and whether the crystal can be so doped or so heated isn't calculated.", "The remaining notes are on the crystal's structure and ground state.", "The gap in r²SCAN is typically 20 to 30% too narrow, by our tests."], "caution": "Some of these results are doubtful; see the notes after them.", "structure": {"cell": {"a": 8.894, "b": 14.256, "c": 5.799}, "sites": [["Sr", "8e", 0.081, 0.1508, 0.2102], ["Al", "8e", 0.2091, 0.5712, 0.6282], ["B", "8e", 0.0977, 0.0873, 0.7136], ["O", "8e", 0.0262, 0.5384, 0.7188], ["O", "8e", 0.1164, 0.1801, 0.7629], ["O", "8e", 0.1965, 0.6244, 0.3571], ["O", "8e", 0.2093, 0.0429, 0.5856]], "relaxed_in": "r²SCAN", "starting_structure": "a calculated one from the Materials Project"}, "values": {"net_doping_per_cm3": [1e+18, 1e+19, 1e+20, 1e+21], "seebeck_coefficient_microvolt_per_K": {"300 K": [772, 574, 375, 178], "600 K": [807, 608, 410, 208], "900 K": [820, 622, 423, 220]}, "seebeck_coefficient_with_scattering_by_density_of_states_microvolt_per_K": {"300 K": [760, 562, 365, 180], "600 K": [812, 613, 414, 214], "900 K": [824, 625, 426, 224]}, "seebeck_coefficient_by_axis_microvolt_per_K": {"a": {"300 K": [777, 578, 380, 183], "600 K": [808, 610, 411, 209], "900 K": [821, 622, 424, 221]}, "b": {"300 K": [775, 576, 378, null], "600 K": [null, null, null, null], "900 K": [null, null, null, null]}, "c": {"300 K": [738, 539, 340, 135], "600 K": [769, 571, 372, 168], "900 K": [807, 609, 410, 213]}}, "conductivity_over_relaxation_time_1e18_per_ohm_m_s": {"300 K": [0.0034, 0.034, 0.34, 3.1], "600 K": [0.0025, 0.024, 0.24, 2.3], "900 K": [0.0019, 0.019, 0.19, 1.8]}, "conductivity_over_relaxation_time_by_axis_1e18_per_ohm_m_s": {"a": {"300 K": [0.0034, 0.034, 0.33, 3.1], "600 K": [0.0025, 0.025, 0.25, 2.3], "900 K": [0.0019, 0.019, 0.19, 1.8]}, "b": {"300 K": [0.006, 0.06, 0.59, null], "600 K": [null, null, null, null], "900 K": [null, null, null, null]}, "c": {"300 K": [0.00093, 0.0093, 0.091, 0.76], "600 K": [0.00048, 0.0048, 0.047, 0.41], "900 K": [0.00033, 0.0033, 0.032, 0.29]}}, "fermi_level_below_the_valence_band_top_eV": {"300 K": [-0.18, -0.12, -0.06, 0.01], "600 K": [-0.41, -0.29, -0.17, -0.04], "900 K": [-0.64, -0.46, -0.28, -0.1]}, "conductivity_mass_in_electron_masses": {"300 K": [8.2, 8.2, 8.3, 9.1], "600 K": [12, 12, 12, 12], "900 K": [15, 15, 15, 16]}, "seebeck_mass_in_electron_masses": {"300 K": [8.6, 8.6, 8.6, 7.9], "600 K": [5.7, 5.7, 5.6, 5.1], "900 K": [4.2, 4.2, 4.1, 3.8]}, "highest_power_factor_over_relaxation_time_1e10_W_per_m_K2_s": {"300 K": 9.9, "600 K": 9.9, "900 K": 8.6}, "doping_at_that_power_factor_per_cm3": {"300 K": 9e+20, "600 K": 1e+21, "900 K": 1e+21}, "seebeck_coefficient_at_that_power_factor_microvolt_per_K": {"300 K": 188, "600 K": 208, "900 K": 220}, "gap_of_these_bands_eV": 6.04}, "ground_state": {"method": "r²SCAN", "program": "dft", "energy_above_hull_meV_per_atom": 70, "magnetic_order": "none"}, "notes_on_the_results": {"notes": ["The holes are so heavy that they may hop rather than move in bands, which the calculation assumes.", "The bands are r²SCAN's, corrected by a fit to HSE06's own levels at 34 k-points. Near the edges the fit misses a point that is left out of it by about 2 meV, on average.", "The bands have a gap of 6.04 eV.", "The sums count the calculated bands' states within 1.2 eV of the band edges, with BoltzTraP2's limit on the Fermi function's argument (fd._FD_XMAX) set to 60. For the second set, our script finds the mean squared velocity at each energy in bins of 0.005 meV, on up to eight randomly shifted k-meshes.", "BoltzTraP2 interpolated the bands from 396 k-points that symmetry leaves distinct, and misses further points near the edges by about 1 meV. The crystal's lattice planes lie up to 14.3 Å apart, so each k-point near a band edge was put on a line of 16 across the zone, at right angles to those planes. As a check, the sums were repeated with lines of half as many, and with a Fourier series that is smoother from one line to the next, each time with other random shifts. That changes the given tables of Seebeck coefficients and conductivities by 5% or less, with a coefficient's size taken as at least 86 μV/K and at most 500. Any that it changes by over 5%, or doesn't give, is null, as is an axis's coefficient wherever its conductivity is. So is any mass or power factor that rests on one, or itself changes by over 10%, or whose best doping isn't settled.", "The highest power factor is sought among the dopings of 10¹⁷ to 10²¹ per cm³ that give the coefficient the carriers' own sign, and leave the Fermi level within 0.5 eV of the gap. At 600 and 900 K it is still rising at one of those limits.", "The remaining notes are on the crystal's structure and ground state.", "The crystal's relaxation moved far from the starting structure.", "Another structure of this formula, one from OQMD in space group Pccn too but with its atoms arranged differently, lies 69 meV per atom below the crystal."]}, "run_times": {"this_property": ["r²SCAN+SOC single point with band energies, 5 runs (56 atoms, 12 k-points): from 56 s (bands at 4 k-points) to 4.4 min (bands at 38 k-points) on 16 vCPUs (Intel Xeon), summing to 13 min.", "Gaussian-process model of a hybrid's correction to the bands, 3 runs: 1 s each on 4 vCPUs (Intel Xeon), summing to 3 s.", "HSE06+SOC single point with band energies, 5 runs (56 atoms, 6 k-points, bands at 6 k-points, light settings): 5.1 to 7.8 min each on 32 vCPUs (Intel Xeon), summing to 33 min.", "r²SCAN+SOC single point with band energies, 6 runs (56 atoms, 12 k-points): from 2.3 min (bands at 49 k-points) to 7.8 min (bands at 50 k-points) on 16 vCPUs (Intel Xeon), summing to 27 min.", "BoltzTraP2, band interpolation and Boltzmann transport, 3 runs (56 atoms, 34 bands): from 20 s (214 irreducible k-points) to 25 s (396 irreducible k-points) on 4 vCPUs (AMD EPYC), summing to 68 s.", "Together these used 28 vCPU-hours."]}}